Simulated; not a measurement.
{"formula": "K6MnTe4", "space_group": "P6_3mc", "property": "band gap and magnetic moments under pressure", "method": {"name": "r²SCAN+rVV10, from cells of slightly less and more volume with the shape and atoms relaxed, at 0 K", "program": "dft", "known_error": "In our tests of r²SCAN on nine mostly stiff crystals without moments, the gap's dE/d ln V was on average 1.0 eV from the measured one and its dE/dP 7 meV per GPa, though a soft crystal's error per GPa can be many times that, and those tests say nothing of a magnet's slopes."}, "notes": ["The slopes leave out spin–orbit coupling, which can change them.", "The remaining notes are on the crystal's structure and ground state.", "Without a U, the gap in r²SCAN+rVV10 of a compound with moments on an open d shell can be several times too narrow.", "r²SCAN+rVV10 can choose the wrong magnetic order, or give one to a crystal that really has none."], "caution": "Some of these results are doubtful; see the notes after them.", "structure": {"cell": {"a": 10.932, "c": 8.241}, "sites": [["K", "6c", 0.1481, 0.8519, 0], ["K", "6c", 0.4767, 0.5233, 0.3123], ["Mn", "2b", "1/3", "2/3", 0.6938], ["Te", "2b", "1/3", "2/3", 0.0299], ["Te", "6c", 0.194, 0.806, 0.5916]], "relaxed_in": "r²SCAN+rVV10", "starting_structure": "a measured one from the Crystallography Open Database"}, "values": {"gap_slope_with_pressure_meV_per_GPa": 0.4, "gap_slope_with_log_volume_eV": -0.01, "least_direct_gap_slope_with_log_volume_eV": 0.08, "log_moment_slope_with_log_volume": 0.02, "hydrostatic_bulk_modulus_GPa": 16.2}, "ground_state": {"method": "r²SCAN+rVV10", "program": "dft", "energy_above_hull_meV_per_atom": 0, "band_gap_eV": 1.99, "band_gap_with_spin_orbit_eV": 1.9, "magnetic_order": "antiferromagnetic"}, "notes_on_the_results": {"notes": ["With 2% less and more volume (steps of 0.02 in ln V), and the shape and atoms relaxed, in the same magnetic order, the pressure changes by +0.33 and −0.32 GPa, which is a bulk modulus of 16.2 GPa. Each 1% of volume changes a by 0.15% and c by 0.71%.", "The r²SCAN+rVV10 gap changes by 0 meV when squeezed and by 0 meV when stretched, so dE/d ln V is −0.01 eV and dE/dP is 0.4 meV per GPa.", "The least direct gap changes by −1 meV when squeezed and by +2 meV when stretched, so its dE/d ln V is 0.08 eV and its dE/dP is −4.9 meV per GPa.", "The integral of the spin density's size, which is 0.47 μB per atom, changes by −0.04% when squeezed and by +0.04% when stretched, so d ln m/d ln V is 0.02.", "A slope of under 1 eV in the volume is within the method's error, so even its sign is unsure.", "The remaining notes are on the crystal's structure and ground state.", "The spins lie 7.5 Å or more apart and hardly couple, so they would be paramagnetic at all but the lowest temperatures."]}, "run_times": {"this_property": ["r²SCAN+rVV10 relaxation in a fixed cell, 7 runs (22 atoms, 80 k-points, spin-polarised): from 61 s (2 steps) to 86 s (3 steps) on 16 vCPUs (AMD EPYC), summing to 8.7 min.", "r²SCAN+rVV10 single point with band energies, 3 runs (22 atoms, 80 k-points, spin-polarised): from 47 s to 68 s (both of those: bands at 22 k-points) on 16 vCPUs (AMD EPYC), summing to 2.7 min.", "Together these used 3.0 vCPU-hours."]}}